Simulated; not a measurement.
{"formula": "Ta6Ru5Pd", "space_group": "Immm", "property": "Bader charges", "method": {"name": "r²SCAN, with Bader's analysis of the density", "program": "our DFT code", "known_error": "In our tests on over 100 crystals, our DFT code's and VASP's mean charges of an element differed by 0.01 e in the median, and by about 0.3 e at most, in perchlorates, where our DFT code's match a calculation with all the electrons."}, "notes": ["Sites are numbered by element in the order of the structure's list, and are given only where an element's atoms differ by 0.05 e or more.", "A Bader charge is not an oxidation state: in a salt it's usually smaller, and in an alloy it also counts how the atoms share the space.", "Our own script averages the atoms' charges, and gives any maximum of the density on a bond between two like atoms of a non-metal or metalloid to those atoms.", "Electrons between the atoms, as in an electride, count as an atom's unless the density has a maximum there.", "The values leave out spin–orbit coupling."], "values": {"mean_charges_e": {"Ta": 1.16, "Ru": -1.18, "Pd": -1.03}, "charges_of_unlike_sites_e": {"Ru1": -1.32, "Ru2": -1.19, "Ru3": -1.11}, "mean_basin_volumes_Å3": {"Ta": 13.7, "Ru": 18.1, "Pd": 17.2}}, "structure": {"cell": {"a": 4.236, "b": 7.033, "c": 12.736}, "sites": [["Ta", "4g", 0, 0.2387, 0], ["Ta", "8l", 0, 0.2554, 0.332], ["Ru", "2b", 0, 0.5, 0.5], ["Ru", "4i", 0, 0, 0.1727], ["Ru", "4j", 0.5, 0, 0.3427], ["Pd", "2c", 0.5, 0.5, 0]], "relaxed_in": "r²SCAN", "starting_structure": "a calculated one from the Alexandria database"}, "ground_state": {"method": "r²SCAN", "program": "our DFT code", "energy_above_hull_meV_per_atom": 105, "magnetic_order": "none"}, "run_times": {"this_property": ["Our DFT code, r²SCAN single point with Bader charges (12 atoms, 480 k-points): 20 s on 16 vCPUs (Intel Xeon)."]}}